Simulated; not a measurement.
{"formula": "La2MnCu3Ge4", "space_group": "P-4m2", "property": "orbital make-up of the electronic states", "method": {"name": "r²SCAN, with Löwdin's projections of the states", "program": "our DFT code", "known_error": "In our tests on 61 crystals, our DFT code and VASP agreed within 0.05 eV on a centre and 1 point on a share nine times in ten, but another choice of orbitals often changes a share by 10 to 60% of itself, and typically moves a centre by 0.1 eV, or by 0.3 for an early metal's d and 0.7 for a metal's p."}, "notes": ["Our DFT code projects the states on free atoms' orbitals, made orthogonal by Löwdin's method, and our own script averages over energy, so counts and shares are approximate.", "A shell's centre is the mean energy of the middle 80% of its filled states, over all its element's atoms, and its marks are the means around their 10% and 90% points. Its count includes its share of the bonds, so a formally empty shell has one too.", "Energies are from the Fermi level, and states are counted down to −12 eV, or −17 for La 5d, Ge 4s and Ge 4p. A shell may have gaps between its marks, so its centre is a mean and needn't be a level. Weight in a distant band can pull a mark far out, and the centre too.", "Densities of states are of both spins, and are converged to about 5%, except beside narrow peaks and in dips. Those at the Fermi level are averaged over about 0.1 eV, so beside a steep edge they take in its tail.", "The rest of the states lies in shells that aren't named, such as most elements' outer s, or in no orbital, as between the atoms. Most metals' empty p shells aren't projected on, so their neighbours' counts and shares take in part of that weight.", "The d shell of La is wide enough to take in part of the neighbours' states, so its weight in the filled states and at the Fermi level can be too high.", "The f shell of La is empty in the free atom, so its count is mixed in from other states, and its weight in the filled states and at the Fermi level depends much on the projection.", "The remaining notes are on the crystal's structure and ground state.", "r²SCAN can give a metal moments that are too large, or that the real one lacks, and can choose the wrong order."], "structure": {"cell": {"a": 4.268, "c": 10.198}, "sites": [["La", "2g", 0, 0.5, 0.2565], ["Mn", "1a", 0, 0, 0], ["Cu", "1b", 0.5, 0.5, 0], ["Cu", "2g", 0, 0.5, 0.6237], ["Ge", "1c", 0.5, 0.5, 0.5], ["Ge", "1d", 0, 0, 0.5], ["Ge", "2g", 0, 0.5, 0.8644]], "relaxed_in": "r²SCAN", "starting_structure": "a calculated one from the Alexandria database"}, "values": {"filled_shells": {"La 5d": {"electrons_per_atom": 2.2, "centre_eV": -2.76, "lower_mark_eV": -8.1, "upper_mark_eV": -0.5}, "La 4f": {"electrons_per_atom": 0.2, "centre_eV": -1.85, "lower_mark_eV": -5.3, "upper_mark_eV": -0.3}, "Mn 3d": {"electrons_per_atom": 5.5, "centre_eV": -3.25, "lower_mark_eV": -4.4, "upper_mark_eV": -1.3}, "Cu 3d": {"electrons_per_atom": 9.7, "centre_eV": -3.44, "lower_mark_eV": -4.3, "upper_mark_eV": -2.3}, "Ge 4s": {"electrons_per_atom": 1.5, "centre_eV": -8.65, "lower_mark_eV": -10.5, "upper_mark_eV": -3.3}, "Ge 4p": {"electrons_per_atom": 3.1, "centre_eV": -2.92, "lower_mark_eV": -5.8, "upper_mark_eV": -0.8}}, "states_at_the_fermi_level_per_eV_per_atom": 0.23, "mean_states_per_eV_per_atom_in_ranges_from_the_fermi_level": {"−1.5 to 0 eV": 0.49, "−0.3 to 0 eV": 0.32, "0 to 0.3 eV": 0.22, "0 to 1.5 eV": 0.39}, "shares_at_the_fermi_level_percent": {"Ge 4p": 41, "La 5d": 23, "Cu 3d": 12, "Mn 3d": 8, "La 4f": 5, "Ge 4s": 4, "the rest": 6}, "states_at_the_fermi_level_per_eV_per_atom_of_its_element": {"La 5d": 0.27, "La 4f": 0.056, "Mn 3d": 0.18, "Cu 3d": 0.095, "Ge 4s": 0.026, "Ge 4p": 0.24}}, "ground_state": {"method": "r²SCAN", "program": "our DFT code", "energy_above_hull_meV_per_atom": 30, "magnetic_order": "ferromagnetic"}, "notes_on_the_results": {"notes": ["Within 1.5 eV of the Fermi level the density of states, per eV and atom and averaged over about 0.1 eV, is highest (0.71) at the lower end of that range. Within 1.5 eV of the Fermi level it is lowest (0.19) at +0.10 eV."]}, "run_times": {"this_property": ["Our DFT code, r²SCAN single point with density of states (10 atoms, 256 k-points, 1,575-point k-mesh for the density of states, spin-polarised): 50 s on 16 vCPUs (AMD EPYC)."]}}